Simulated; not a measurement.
{"formula": "ScSeS", "space_group": "P2_1", "property": "orbital make-up of the electronic states", "method": {"name": "r²SCAN, with Löwdin's projections of the states", "program": "our DFT code", "known_error": "In our tests on 61 crystals, our DFT code and VASP agreed within 0.05 eV on a centre and 1 point on a share nine times in ten, but another choice of orbitals often changes a share by 10 to 60% of itself, and typically moves a centre by 0.1 eV, or by 0.3 for an early metal's d and 0.7 for a metal's p."}, "notes": ["Our DFT code projects the states on free atoms' orbitals, made orthogonal by Löwdin's method, and our own script averages over energy, so counts and shares are approximate.", "A shell's centre is the mean energy of the middle 80% of its filled states, over all its element's atoms, and its marks are the means around their 10% and 90% points. Its count includes its share of the bonds, so a formally empty shell has one too.", "Energies are from the Fermi level, and states are counted down to −17 eV. A shell may have gaps between its marks, so its centre is a mean and needn't be a level. Weight in a distant band can pull a mark far out, and the centre too.", "Densities of states are of both spins, and are converged to about 5%, except beside narrow peaks and in dips. Those at the Fermi level are averaged over about 0.1 eV, so beside a steep edge they take in its tail.", "The rest of the states lies in shells that aren't named, such as most elements' outer s, or in no orbital, as between the atoms. Most metals' empty p shells aren't projected on, so their neighbours' counts and shares take in part of that weight.", "The d shell of Sc is wide enough to take in part of the neighbours' states, so its weight in the filled states and at the Fermi level can be too high.", "These states are calculated without spin–orbit coupling, which would split Se 4p."], "caution": "Some of these results are doubtful; see the notes after them.", "values": {"filled_shells": {"Sc 3d": {"electrons_per_atom": 1.6, "centre_eV": null, "lower_mark_eV": null, "upper_mark_eV": -1.4}, "Se 4p": {"electrons_per_atom": 4.4, "centre_eV": -3.15, "lower_mark_eV": null, "upper_mark_eV": -1.2}, "S 3p": {"electrons_per_atom": 4.8, "centre_eV": -2.95, "lower_mark_eV": -4.7, "upper_mark_eV": -1.4}}, "states_at_the_fermi_level_per_eV_per_atom": 0.063, "mean_states_per_eV_per_atom_in_ranges_from_the_fermi_level": {"−1.5 to 0 eV": 0.37, "−0.3 to 0 eV": 0.0, "0 to 0.3 eV": 0.0, "0 to 1.5 eV": 0.071}, "shares_at_the_fermi_level_percent": {"Se 4p": 73, "Sc 3d": 13, "S 3p": 4, "the rest": 10}, "states_at_the_fermi_level_per_eV_per_atom_of_its_element": {"Sc 3d": 0.024, "Se 4p": 0.14, "S 3p": 0.008}}, "structure": {"cell": {"a": 3.865, "b": 5.033, "c": 6.613, "beta": 103.1}, "sites": [["Sc", "2a", 0.2044, 0, 0.3141], ["Se", "2a", 0.423, 0.2972, 0.9784], ["S", "2a", 0.2063, 0.4998, 0.4304]], "relaxed_in": "r²SCAN", "starting_structure": "a calculated one from the Alexandria database"}, "ground_state": {"method": "r²SCAN", "program": "our DFT code", "energy_above_hull_meV_per_atom": 119, "magnetic_order": "none"}, "notes_on_the_results": {"notes": ["Part of Sc 3d lies far down, among the s bands, which pull its lower mark down to −9.6 eV, and can pull its centre too, which comes out at −3.16 eV, so neither is given as a value.", "Part of Se 4p lies far down, among the s bands, which pull its lower mark down to −6.2 eV, so that isn't given as a value.", "Averaged over about 0.1 eV, the curve that gives the ranges' means has 0.000 at its own Fermi level, so the figures at the Fermi level depend much on how the states are smeared and sampled.", "Within 1.5 eV of the Fermi level the density of states, per eV and atom and averaged over about 0.1 eV, is highest (1.04) at −1.40 eV. Unaveraged, it is under 0.002, as in a gap or a very light band, from about −0.32 to +0.32 eV.", "The remaining notes are on the crystal's structure and ground state.", "The ground state's bands, in r²SCAN, touch or overlap only slightly, and that functional can close a real gap."]}, "run_times": {"this_property": ["Our DFT code, r²SCAN single point with density of states (6 atoms, 420 k-points, 2,340-point k-mesh for the density of states): 38 s on 16 vCPUs (AMD EPYC)."]}}